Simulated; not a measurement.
{"formula": "Ag2B2Se3S", "space_group": "C2", "property": "band gap under pressure", "method": {"name": "r²SCAN, from cells of slightly less and more volume with the shape and atoms relaxed, at 0 K", "program": "dft", "known_error": "In our tests of r²SCAN on nine mostly stiff crystals without moments, the gap's dE/d ln V was on average 1.0 eV from the measured one and its dE/dP 7 meV per GPa, though a soft crystal's error per GPa can be many times that."}, "notes": ["The remaining notes are on the crystal's structure and ground state.", "r²SCAN puts Cu's and Ag's filled d levels too high, so such a compound's gap is typically 0.6 to 1.1 eV too narrow, and can close."], "caution": "Some of these results are doubtful; see the notes after them.", "structure": {"cell": {"a": 10.327, "b": 5.816, "c": 5.63, "beta": 120.14}, "sites": [["Ag", "4c", 0.1112, 0, 0.8799], ["B", "4c", 0.1215, 0.4686, 0.3835], ["Se", "2a", 0, 0.6316, 0], ["Se", "4c", 0.2601, 0.2323, 0.3364], ["S", "2b", 0, 0.3084, 0.5]], "relaxed_in": "r²SCAN", "starting_structure": "a guess, made by putting other elements into a known structure and scaling its cell"}, "values": {"gap_slope_with_pressure_meV_per_GPa": null, "gap_slope_with_log_volume_eV": null, "least_direct_gap_slope_with_log_volume_eV": null, "hydrostatic_bulk_modulus_GPa": 78.5}, "ground_state": {"method": "r²SCAN", "program": "dft", "energy_above_hull_meV_per_atom": 64, "band_gap_eV": 2.07, "magnetic_order": "none"}, "notes_on_the_results": {"notes": ["With 2% less and more volume (steps of 0.02 in ln V), and the shape and atoms relaxed, the pressure changes by +1.63 and −1.51 GPa, which is a bulk modulus of 78.5 GPa. Each 1% of volume changes a by 0.59%, b by 0.20% and c by 0.19%, and the angles too.", "The r²SCAN gap changes by −63 meV when squeezed and by +39 meV when stretched. Those make no single slope. The squeezed side alone gives a dE/d ln V of 3.17 eV and the stretched side 1.95, and neither counts as a result.", "The least direct gap changes by −63 meV when squeezed and by +42 meV when stretched. Those make no single slope. The squeezed side alone gives a dE/d ln V of 3.17 eV and the stretched side 2.08, and neither counts as a result.", "The remaining notes are on the crystal's structure and ground state.", "The crystal's relaxation moved far from the starting structure."]}, "run_times": {"this_property": ["r²SCAN relaxation in a fixed cell, 9 runs (8 atoms, 280 k-points): from 15 s (4 steps) to 30 s (3 steps) on 16 vCPUs, summing to 3.2 min.", "r²SCAN single point with band energies, 3 runs (8 atoms, 4×4×4 k-mesh): from 16 s (bands at 73 k-points) to 17 s (bands at 74 k-points) on 4 vCPUs (AMD EPYC), summing to 50 s.", "Together these used 55 vCPU-minutes."]}}